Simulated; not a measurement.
{"formula": "NiRu2B2", "space_group": "P4/mbm", "property": "Mössbauer parameters", "of": {"nucleus": "99Ru"}, "method": {"name": "r²SCAN", "program": "dft", "known_error": "In our tests its isomer shifts missed 11 measured ones by 0.06 mm/s on average, of a range of 1.9."}, "notes": ["The parameters are for atoms at rest. Velocities are for the γ ray of 89.4 keV. The coupling is eQVzz, for the excited level's tabulated quadrupole moment Q of +231 mb (Stone, IAEA, INDC(NDS)-0833, 2021).", "The isomer shift is against Ru metal, from the density at the nucleus by a straight line that is fitted to the measured shifts of 11 sites. Four of those are complex ions, which we calculated in salts of our own choice. We haven't compared this nucleus's calculated couplings with measured ones.", "Where the asymmetry is near 1, the signs and Vzz's axis say little."], "values": {"sites": {"Ru": {"isomer_shift_mm_per_s": -0.34, "quadrupole_coupling_mm_per_s": 0.19, "Vzz_1e21_V_per_m2": 2.49, "asymmetry": 1.0}}}, "structure": {"cell": {"a": 5.362, "c": 3.349}, "sites": [["Ni", "2a", 0, 0, 0], ["Ru", "4h", 0.1746, 0.6746, 0.5], ["B", "4g", 0.3777, 0.8777, 0]], "relaxed_in": "r²SCAN", "starting_structure": "a calculated one from the Alexandria database"}, "ground_state": {"method": "r²SCAN", "program": "dft", "energy_above_hull_meV_per_atom": 81, "magnetic_order": "none"}, "notes_on_the_results": {"notes": ["At Ru the asymmetry is so near 1 that the quadrupole coupling and Vzz have no sign.", "By Löwdin's projections, Ru's d orbitals hold 7.19 electrons, and dxy + dx²−y² − (dxz + dyz)/2 − dz² is +0.20, with z along the axis of Vzz. These counts move charge from anions to cations, so they compare only between sites with like neighbours, and to about 0.03 electron. A positive imbalance makes Vzz more positive, but uneven p orbitals, which aren't counted, often outweigh it."]}, "run_times": {"this_property": ["r²SCAN single point with electric field gradients (10 atoms, 4,056 k-points): 27 s on 16 vCPUs (AMD EPYC).", "r²SCAN single point with electric field gradients (10 atoms, 1,944 k-points): 29 s on 4 vCPUs (Intel Xeon).", "r²SCAN single point (10 atoms, 882 k-points): 31 s on 4 vCPUs (Intel Xeon).", "Together these used 11 vCPU-minutes."]}}